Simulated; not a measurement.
{"property": "energy of a planar fault", "host": "Mg", "host_structure": "hcp", "fault": "extrinsic stacking fault on (0 0 0 1)", "series": ["The extrinsic stacking fault on (0 0 0 1) in hcp crystals", "Planar faults in hcp Mg"], "definition": "The energy is the excess over the perfect crystal, for each unit of the fault's area.", "method": "r²SCAN, with plane waves and PAW, in a periodic cell of 11 atoms with no vacuum, and one fault in its 28 Å. The stacking defines the structure, so none was searched for. The atoms and the cell relaxed along the normal, keeping the threefold symmetry. The plane waves faded out smoothly about a cutoff of 300 eV, with Gaussian smearing of 0.2 eV, and energies are taken to zero width. The k-mesh was 35×35×4, shifted off Γ. The DFT code's search for lower electronic states ran on each final structure, and included magnetic ones. PBEsol, RPBE and LDA repeated it as single points on r²SCAN's structures, at 300, 300 and 300 eV. The structures were scaled by 0.999 for PBEsol, 1.016 for RPBE and 0.986 for LDA, which brings the pure host to that functional's own volume. There is no spin–orbit coupling, and no vibration or temperature. Neighbours are listed out to 3.86 Å, or to 1.22 times the nearest one's distance if that is more.", "known_errors": "Against measured intrinsic faults in eight fcc metals, three of them from compilations, the median error was 7% (11 mJ/m²) in r²SCAN, 9% in PBEsol and 21% in RPBE. Other stackings weren't checked, nor any hcp metal but Co. Cells half as long again moved 14 faults' energies by 1.2 mJ/m² (0.5%) on average, and at most by 9 (2.5%). A metal's expansion is an estimate, corrected by its leftover stress and a guessed stiffness, and can differ by 0.05 Å from its relaxed structure's.", "fault_energy_mJ_per_m2": {"r2SCAN": 79.4, "PBEsol": 56.5, "RPBE": 52.1, "LDA": 58.4}, "agreement": "The methods agree on the sign. They span 27.3, or 44% of their mean size.", "at_the_fault_r2SCAN": {"energy_for_each_cell_of_the_plane_meV": 43.4, "area_of_that_cell_ang2": 8.76, "expansion_along_the_normal_ang": 0.04, "before_relaxing_mJ_per_m2": 80.5, "layers_by_cubic_or_hexagonal_stacking": "hhhhccchhhh", "nearest_inequivalent_atoms": [{"element": "Mg", "height_ang": -5.18, "stacking": "hexagonal", "neighbours_ang": "3 Mg at 3.162, 3 Mg at 3.171, 6 Mg at 3.180"}, {"element": "Mg", "height_ang": -2.6, "stacking": "cubic", "neighbours_ang": "3 Mg at 3.171, 9 Mg at 3.180"}, {"element": "Mg", "height_ang": 0.0, "stacking": "cubic", "neighbours_ang": "12 Mg at 3.180"}]}, "perfect_crystal_r2SCAN": {"space_group": "P6_3/mmc (194)", "unstrained_cell_to_which_the_indices_refer": {"a_ang": 3.18, "b_ang": 3.18, "c_ang": 5.157, "alpha": 90.0, "beta": 90.0, "gamma": 120.0}, "bulk_modulus_at_fixed_shape_and_sites_GPa": 40, "atoms": [{"element": "Mg", "neighbours_ang": "6 Mg at 3.166, 6 Mg at 3.180"}]}, "structure_r2SCAN": {"space_group": "P-3m1 (164)", "cell_ang": [[3.18, 0.0, 0.0], [1.59, 2.754, 0.0], [0.0, 0.0, 28.408]], "atoms_ang": ["Mg 0.000 0.000 -0.022", "Mg 3.180 1.836 2.557", "Mg 0.000 0.000 5.135", "Mg 3.180 1.836 7.709", "Mg 0.000 0.000 10.295", "Mg 1.590 0.918 12.893", "Mg 3.180 1.836 15.490", "Mg 0.000 0.000 18.076", "Mg 3.180 1.836 20.650", "Mg 0.000 0.000 23.228", "Mg 3.180 1.836 25.807"]}, "run_times": ["r²SCAN relaxation of the perfect crystal, in the DFT code (2 atoms): 12 s on 8 vCPUs (AMD EPYC).", "r²SCAN relaxation of a fault, with single points of it and of the perfect crystal, in the DFT code (11 atoms): 93 s on 16 vCPUs (Intel Xeon 6975P-C).", "PBEsol search for the perfect crystal's volume, in the DFT code (2 atoms): 4 s on 8 vCPUs (AMD EPYC).", "PBEsol single points on r²SCAN's structures, in the DFT code (11 atoms): 37 s on 16 vCPUs (Intel Xeon 6975P-C).", "RPBE search for the perfect crystal's volume, in the DFT code (2 atoms): 5 s on 8 vCPUs (AMD EPYC).", "RPBE single points on r²SCAN's structures, in the DFT code (11 atoms): 45 s on 16 vCPUs (AMD EPYC 9755).", "LDA search for the perfect crystal's volume, in the DFT code (2 atoms): 5 s on 8 vCPUs (AMD EPYC).", "LDA single points on r²SCAN's structures, in the DFT code (11 atoms): 33 s on 16 vCPUs (Intel Xeon 6975P-C)."]}